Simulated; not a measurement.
{"formula": "Li2MgMn3O8", "space_group": "P4_332", "property": "relaxed structure and formation energy", "method": {"name": "r²SCAN+U (U = 1.7 eV on Mn)", "program": "dft", "known_error": "On oxides and halides with a U in our tests, it missed measured formation enthalpies by 0.03 eV per atom and volumes by 1% on average. Its competing phases and elements may have used any of our builds. Put on one zero, their energies agreed within 0.13 meV per atom in nine of ten, but about one magnetic run in fifty ended in another state."}, "notes": ["A learned potential took the relaxation's first steps, and DFT finished it. No distortion of lower symmetry was looked for, except any that an order of spins or orbitals brings, so the crystal may be unstable against one.", "The hull is built from a list of measured and predicted phases of these elements, in the same method. Most of those were relaxed by a learned potential and then loosely by DFT, which in a few left the potential's cell as it was.", "The energies of the metals with a U, and of O₂, F₂ and Cl₂, each have a shift that is fitted to measured formation enthalpies.", "A label such as O1 counts that element's sites, in the structure's order.", "The formation energy is relative to bcc Li, hcp Mg, Mn's fitted energy and O₂'s fitted energy.", "In our tests on oxides, the gap in r²SCAN with a U missed measured ones by 0.5 eV on average, and was about as often too wide as too narrow.", "r²SCAN+U can choose the wrong magnetic order, or give one to a crystal that really has none."], "values": {"formation_energy_eV_per_atom": -2.229, "energy_above_hull_meV_per_atom": 0, "band_gap_eV": 2.59, "gap_is_direct": false, "least_direct_gap_eV": 2.64, "density_g_per_cm3": 4.02, "volume_Å3_per_atom": 9.78, "magnetic_order": "ferromagnetic", "kind_of_order_is_decided_in_this_method": true, "net_moment_μB_per_formula_unit": 9.0, "dimensions_of_bonding": 3, "is_polar": false, "nearest_neighbours_Å": {"Mn–O": 1.88, "Li–O": 1.94, "Mg–O": 2.07}, "neighbours": {"Li": "4 O (1 at 1.94 and 3 at 1.97 Å) [LiO₄ tetrahedron]", "Mg": "6 O at 2.07 Å [MgO₆ octahedron, angles 80 to 102°]", "Mn": "6 O (2 at 1.88, 2 at 1.91 and 2 at 1.93 Å) [MnO₆ octahedron, angles 83 to 97°]", "O1": "3 Mn at 1.93 Å and 1 Li at 1.94 Å", "O2": "2 Mn at 1.88 and 1.91 Å, 1 Li at 1.97 Å and 1 Mg at 2.07 Å"}, "shortest_distances_of_other_pairs_Å": {"Mn–Mn": 2.86, "Mg–Mn": 2.92, "Li–Mg": 3.37, "Li–Mn": 3.38, "Li–Li": 3.45}, "lowest_mixture_of_other_formulas": [{"formula": "Li4Mn5O12", "space_group": "C2/c", "share_of_atoms": 0.5, "formation_energy_eV_per_atom": -2.07, "structure_is_from": "the Materials Project"}, {"formula": "MgMnO3", "space_group": "R-3", "share_of_atoms": 0.357, "formation_energy_eV_per_atom": -2.39, "structure_is_from": "the Materials Project"}, {"formula": "Li2MnO3", "space_group": "C2/m", "share_of_atoms": 0.143, "formation_energy_eV_per_atom": -2.198, "structure_is_from": "the Materials Project"}], "energy_above_that_mixture_meV_per_atom": -26}, "measured": ["The measured magnetic order is ferromagnetic, with cluster-glass dynamics, at 1.8 K, by magnetisation measurements, on a polycrystal (Kolay et al., arXiv:2406.17623, 2024).", "The measured net moment is about 9 μB per formula unit, at 1.8 K, by magnetisation measurements, on a polycrystal (Kolay et al., arXiv:2406.17623, 2024).", "A real order can be non-collinear, or repeat over a longer distance than any of the few arrangements that are calculated.", "A measured moment includes the orbital part, which a calculation without spin–orbit coupling leaves out.", "Measured: net moment 0.643 μB/atom (roughly, at 1.8 K, by magnetisation measurements, on a polycrystal)."], "structure": {"cell": {"a": 8.181}, "sites": [["Li", "8c", 0.5032, 0.5032, 0.5032], ["Mg", "4a", 0.125, 0.125, 0.125], ["Mn", "12d", 0.125, 0.6198, 0.6302], ["O", "8c", 0.366, 0.366, 0.366], ["O", "24e", 0.0988, 0.8741, 0.1073]], "relaxed_in": "r²SCAN+U (U = 1.7 eV on Mn)", "before_relaxation": {"source": "a calculated one from the Materials Project", "space_group": "P4_332", "cell": {"a": 8.33}, "sites": [["Li", "8c", 0.5033, 0.5033, 0.5033], ["Mg", "4a", 0.125, 0.125, 0.125], ["Mn", "12d", 0.125, 0.6199, 0.6301], ["O", "8c", 0.3656, 0.3656, 0.3656], ["O", "24e", 0.0992, 0.875, 0.1073]]}}, "notes_on_the_results": {"notes": ["Through its 4 O, Li shares corners with 3 Mg and 9 Mn. Through its 6 O, Mg shares edges with 6 Mn, and corners with 6 Li. Through its 6 O, Mn shares edges with 2 Mg and 4 Mn, and corners with 6 Li.", "Another structure of this formula, one from the Materials Project in space group R-3m, lies 21 meV per atom above the crystal.", "The relaxed crystal is itself among the listed phases, one from the Materials Project, and the Materials Project or the COD lists a sample in its space group.", "Occupations of the d shells' natural orbitals, out of 1 for each spin, with U = 1.7 eV on Mn: Mn, majority 0.99 × 3, 0.50, 0.49 and minority 0.33 × 2, 0.13, 0.12, 0.11.", "The band gap is indirect, from M to a point near k = (0.07, 0, 0). Both edges of the gap belong to the majority spin. The least direct gap within one spin lies at a point near k = (0.07, 0, 0). Here k is in the reciprocal axes of the conventional cell."]}, "run_times": {"relaxation_and_ground_state": ["The learned potential PET-OMat, first guess at the structure, which DFT may not use (56 atoms): 7 s on 4 vCPUs (Intel Xeon).", "r²SCAN+U single point, 37 runs (spin-polarised): from 10 s (56 atoms, 3×3×3 k-mesh, light settings) to 2.0 min (112 atoms, 64 k-points) on 16 vCPUs (AMD EPYC), summing to 17 min.", "r²SCAN+U single point, 2 runs (56 atoms, light settings): 16 s (16 k-points, spin-polarised) and 29 s (3×3×3 k-mesh) on 4 vCPUs (AMD EPYC).", "r²SCAN+U relaxation (56 atoms, 3×3×3 k-mesh, spin-polarised, 6 steps): 31 s on 16 vCPUs (AMD EPYC).", "r²SCAN+U single point with band energies, 2 runs (56 atoms, 128 k-points, spin-polarised): 70 s (bands at 27 k-points) and 72 s (bands at 20 k-points) on 16 vCPUs (AMD EPYC).", "Together these used 5.5 vCPU-hours."]}}